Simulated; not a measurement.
{"formula": "K2PbZr3O8", "space_group": "R3m", "property": "spin–orbit splittings at the band edges", "method": {"name": "r²SCAN with spin–orbit coupling", "program": "dft", "known_error": "In our tests on 11 semiconductors with no atom heavier than tellurium, r²SCAN's split-off energies were typically 5% under the measured ones (in Carrier and Wei, arXiv:cond-mat/0403409), while its gaps are usually too narrow, and its spin splittings have had only one test against measurement (Sakano et al., arXiv:1205.3005)."}, "notes": ["The bands, and so the gap, were made self-consistent with spin–orbit coupling, with no atom moved.", "Coordinates of k are in the reciprocal axes of the conventional cell.", "The remaining notes are on the crystal's structure and ground state.", "The gap in r²SCAN is typically 20 to 30% too narrow, by our tests.", "With spin–orbit coupling a gap in r²SCAN is usually too narrow, so it needn't be nearer the real one than the gap without."], "values": {"r²SCAN_gap_without_the_coupling_eV": 3.95, "r²SCAN_gap_with_the_coupling_eV": 3.84, "valence_top_at": "near k = (0.11, 0.03, 1.5)", "conduction_bottom_at": "Γ", "valence_spin_splitting_meV": 2, "conduction_spin_splitting_meV": 0, "conduction_spin_splitting_coefficient_α_eV_Å": "under 0.05"}, "structure": {"cell": {"a": 6.504, "c": 19.363}, "sites": [["K", "3a", 0, 0, 0], ["K", "3a", 0, 0, 0.3682], ["Pb", "3a", 0, 0, 0.6096], ["Zr", "9b", 0.1693, 0.8307, 0.8309], ["O", "3a", 0, 0, 0.2239], ["O", "3a", 0, 0, 0.7814], ["O", "9b", 0.147, 0.853, 0.1111], ["O", "9b", 0.1775, 0.8225, 0.5573]], "relaxed_in": "r²SCAN", "starting_structure": "a calculated one from the Alexandria database"}, "ground_state": {"method": "r²SCAN", "program": "dft", "energy_above_hull_meV_per_atom": 69, "magnetic_order": "none"}, "notes_on_the_results": {"notes": ["Without the coupling, neither edge is a threefold level that lies clear of the other bands, so no split-off energy is given.", "Spins at the valence edge: the band's two branches lie 2.1 meV apart. The edge lies 0.142 Å⁻¹ from the zone-boundary point k = (0, 0, 1.5), where time reversal makes them meet, and 9.5 meV higher than the band there. That is more than the splitting, so the edge has been moved by something else, and no linear coefficient describes it.", "Spins at the conduction edge: the band's two branches lie within 1 meV of each other. Near Γ they have no splitting that is linear in k, or one with a coefficient under 0.05 eV Å. The fit gives about 0.026, which is too small to be resolved here."]}, "run_times": {"this_property": ["r²SCAN+SOC single point with band energies (14 atoms, 50 k-points, with a search for the band edges over many further k-points): 37 s on 16 vCPUs (Intel Xeon)."]}}